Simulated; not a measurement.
{"formula": "YO2", "space_group": "P-1", "property": "phonon spectrum", "method": {"name": "harmonic phonons by finite displacements in r²SCAN", "program": "The DFT code for the forces and phonopy 4.13 for the interpolation, with our own scripts for the force constants and sums", "known_error": "In our tests of r²SCAN on magnetic insulators, mostly with a U, the highest optical frequency at Γ, without any longitudinal shift, was typically 1% from the measured one and at worst 35% (17 crystals), and the entropy, which lacks the spins' part, up to 22% too low (4)."}, "notes": ["The force constants are from frozen waves at 8 distinct wavevectors, on a superlattice that is at least 7 Å across.", "The LO–TO splitting is from Born charges and ε∞ found by perturbation theory with PBEsol, on the crystal as relaxed in PBEsol, so the longitudinal modes and the highest frequency are less sure than the rest.", "On a superlattice under 10 Å across the displacements may be off by 5% or more, since it has few of the long waves on which they rest.", "The sums over the modes are given whether or not the crystal survives to each temperature, and leave out anharmonicity, thermal expansion and the spins' part.", "An instability between the calculated wavevectors could be missed, as could a weak one to a uniform strain.", "The Debye temperature is that of a Debye spectrum with the same mean frequency, and can lie far from the usual one, which rests on the sound waves.", "The dispersion's lines are in the reciprocal axes of the conventional cell, and run from Γ up to the wave that doubles the primitive cell. A point with * is interpolated, which is least sure for the lowest branches, and can make a real mode imaginary. At ζ = 0 the longitudinal modes have their shift for that direction. On a superlattice under 10 Å across, a low mode with * can be off by half or more, as one was in our test of HfVGe.", "Wavevectors q are in the reciprocal axes of the conventional cell.", "The remaining notes are on the crystal's structure and ground state.", "Where the moments lie on non-metals, the gap in r²SCAN can be far narrower than a hybrid functional's.", "r²SCAN can choose the wrong magnetic order, or give one to a crystal that really has none."], "caution": "The crystal's structure or ground state is in some doubt; see the notes after the results.", "values": {"has_imaginary_modes": false, "highest_frequency_cm-1": 1161, "optical_frequencies_at_gamma_cm-1": [75, 122, 139, 152, 188, 197, 214, 245, 256, 286, 297, 304, 316, 317, 354, 359, 408, 427, 442, 480, 493, 506, 582, 1161], "frequencies_at_zone_boundary_cm-1": {"q = (0, 1/2, 0)": [53, 91, 92, 107, 113, 131, 152, 160, 193, 223, 230, 254, 262, 302, 312, 339, 344, 378, 404, 412, 442, 457, 490, 522, 539, 592, 1157], "q = (0, 1/2, 1/2)": [54, 68, 87, 121, 124, 147, 149, 180, 184, 215, 216, 257, 263, 293, 311, 339, 343, 356, 408, 429, 443, 449, 488, 521, 549, 586, 1157], "q = (1/2, 0, 0)": [77, 119, 132, 138, 167, 175, 184, 189, 218, 243, 244, 266, 286, 296, 306, 320, 366, 370, 378, 381, 391, 414, 498, 532, 567, 580, 1130], "q = (0, 0, 1/2)": [78, 87, 94, 97, 116, 146, 158, 166, 173, 210, 214, 262, 287, 302, 308, 308, 330, 375, 385, 440, 446, 469, 488, 522, 570, 572, 1161], "q = (1/2, 1/2, 0)": [86, 106, 123, 156, 167, 169, 200, 202, 217, 225, 251, 258, 298, 301, 335, 338, 351, 367, 371, 378, 412, 447, 450, 511, 566, 578, 1128], "q = (1/2, 0, 1/2)": [99, 113, 139, 144, 155, 158, 190, 205, 211, 243, 249, 257, 295, 298, 303, 326, 349, 358, 375, 382, 411, 413, 498, 515, 573, 582, 1130], "q = (1/2, 1/2, 1/2)": [99, 116, 123, 151, 161, 169, 199, 203, 226, 226, 235, 265, 299, 307, 331, 342, 344, 368, 375, 381, 425, 440, 443, 501, 572, 576, 1127]}, "dispersion_cm-1": {"(ζ, 0, 0)": {"ζ = 0": [0, 0, 0, 79, 122, 149, 152, 190, 197, 214, 248, 256, 290, 304, 310, 317, 329, 359, 386, 408, 430, 480, 493, 499, 517, 582, 1161], "ζ = 1/4*": [57, 84, 104, 131, 139, 161, 183, 197, 212, 214, 234, 262, 278, 304, 306, 317, 337, 366, 389, 403, 413, 431, 488, 530, 559, 565, 1146], "ζ = 1/2": [77, 119, 132, 138, 167, 175, 184, 189, 218, 243, 244, 266, 286, 296, 306, 320, 366, 370, 378, 381, 391, 414, 498, 532, 567, 580, 1130]}, "(0, ζ, 0)": {"ζ = 0": [0, 0, 0, 75, 123, 139, 152, 188, 197, 214, 252, 256, 287, 301, 304, 317, 353, 359, 374, 408, 440, 480, 493, 506, 525, 582, 1161], "ζ = 1/4*": [47, 58, 71, 110, 118, 131, 153, 168, 171, 214, 258, 259, 272, 298, 308, 333, 343, 371, 388, 411, 441, 470, 491, 510, 535, 588, 1159], "ζ = 1/2": [53, 91, 92, 107, 113, 131, 152, 160, 193, 223, 230, 254, 262, 302, 312, 339, 344, 378, 404, 412, 442, 457, 490, 522, 539, 592, 1157]}, "(0, 0, ζ)": {"ζ = 0": [0, 0, 0, 80, 125, 141, 152, 196, 197, 214, 246, 256, 287, 299, 304, 317, 324, 359, 408, 427, 441, 480, 492, 493, 538, 582, 1161], "ζ = 1/4*": [50, 57, 79, 94, 117, 131, 155, 181, 187, 212, 233, 260, 289, 299, 304, 313, 328, 366, 394, 436, 444, 470, 490, 511, 553, 579, 1161], "ζ = 1/2": [78, 87, 94, 97, 116, 146, 158, 166, 173, 210, 214, 262, 287, 302, 308, 308, 330, 375, 385, 440, 446, 469, 488, 522, 570, 572, 1161]}}, "density_of_states": {"bin_width_cm-1": 100, "percent_of_modes": [7, 23, 21, 21, 13, 11, 0, 0, 0, 0, 0, 4]}, "mean_frequency_cm-1": 328, "mean_frequency_by_element_cm-1": {"Y": 190, "O": 397}, "debye_temperature_of_the_mean_frequency_K": 630, "widest_gap_cm-1": 535, "branch_groups": [{"branches": 26, "range_cm-1": [0, 592], "kinetic_energy_percent": {"O": 65, "Y": 35}}, {"branches": 1, "range_cm-1": [1127, 1161], "kinetic_energy_percent": {"O": 100}}], "zero_point_energy_meV_per_atom": 61.0, "vibrational_free_energy_meV_per_atom": {"50 K": 61, "100 K": 59, "200 K": 49, "298 K": 32, "600 K": -61, "1000 K": -239}, "vibrational_entropy_J_per_K_mol_atoms": {"50 K": 1.2, "100 K": 5.1, "200 K": 13.8, "298 K": 21.1, "600 K": 36.4, "1000 K": 48.6}, "isochoric_heat_capacity_J_per_K_mol_atoms": {"50 K": 3.0, "100 K": 8.7, "200 K": 16.5, "298 K": 20.0, "600 K": 23.3, "1000 K": 24.3}, "isochoric_specific_heat_at_298_K_J_per_g_K": 0.496, "mean_on_site_force_constant_N_per_m": {"Y": 232, "O": 196}, "rms_displacement_along_one_axis_at_298_K_Å": {"Y": 0.069, "O": 0.096}, "rms_displacement_along_one_axis_at_0_K_Å": {"Y": 0.035, "O": 0.06}, "rms_displacement_by_axis_at_298_K_Å": {"Y": {"a": 0.069, "b": 0.069, "c": 0.073}, "O": {"a": 0.1, "b": 0.089, "c": 0.105}}}, "structure": {"cell": {"a": 3.718, "b": 5.601, "c": 6.576, "alpha": 112.44, "beta": 104.65, "gamma": 90.51}, "sites": [["Y", "1a", 0, 0, 0], ["Y", "2i", 0.3454, 0.4235, 0.7033], ["O", "2i", 0.1427, 0.9625, 0.4551], ["O", "2i", 0.1638, 0.376, 0.3205], ["O", "2i", 0.4921, 0.2261, 0.9476]], "relaxed_in": "r²SCAN", "starting_structure": "a calculated one from the Alexandria database"}, "ground_state": {"method": "r²SCAN", "program": "dft", "energy_above_hull_meV_per_atom": 72, "magnetic_order": "ferromagnetic", "kind_of_order_is_decided_in_this_method": false}, "notes_on_the_results": {"notes": ["The optical frequencies at Γ are without the shift of the longitudinal modes, which takes none above the highest.", "The zone's boundary is listed only where a wave doubles the cell. The softest mode there has 85% of its kinetic energy on O and 15% on Y. O moves furthest.", "The forces are those of its calculated ferromagnetic order at 0 K.", "The remaining notes are on the crystal's structure and ground state.", "Another structure of this formula, one built by analogy with a form of NdO₂, in space group C2/m, lies 71 meV per atom below the crystal.", "The magnetic order is undecided, since the lowest states are too close to rank with confidence.", "The gap depends on the order: in r²SCAN and on the same k-points, another state, with opposed spins and no net moment, has a gap that is 0.13 eV wider."]}, "run_times": {"this_property": ["r²SCAN single point, 136 runs (spin-polarised): from 14 s (9 atoms, 432 k-points) to 51 s (18 atoms, 6×6×6 k-mesh) on 16 vCPUs (AMD EPYC), summing to 77 min.", "PBEsol single point (9 atoms, 96 k-points, spin-polarised): 9 s on 4 vCPUs (AMD EPYC).", "PBEsol single point, 2 runs (9 atoms, 360 k-points, spin-polarised): 9 to 10 s each on 16 vCPUs (AMD EPYC).", "PBEsol relaxation (9 atoms, 200 k-points, spin-polarised, 7 steps): 11 s on 16 vCPUs (AMD EPYC).", "PBEsol single point with band energies, 3 runs (9 atoms, 360 k-points, spin-polarised): from 10 s (bands at 67 k-points) to 15 s (bands at 516 k-points) on 16 vCPUs (AMD EPYC), summing to 35 s.", "PBEsol DFPT permittivity and Born charges with their ground state (9 atoms, 360 k-points, further k-points of its own for the field's response, spin-polarised): 44 s on 16 vCPUs (AMD EPYC).", "phonopy, phonon spectrum and thermal properties from given force constants (9 atoms): 4 s on 4 vCPUs (AMD EPYC).", "phonopy, phonon density of states from given force constants (9 atoms): 3 s on 4 vCPUs (Intel Xeon).", "phonopy, phonon dispersion from given force constants (9 atoms): 3 s on 4 vCPUs (Intel Xeon).", "Together these used 21 vCPU-hours."]}}